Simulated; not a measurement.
{"series": "Loss of an alkene from OEt in In(OEt)Z2, in the gas", "what_changes": "the ligand Z, which stays", "about": "These values are gathered from the members' own records, and the series may have further members that aren't given here. A pair of members is compared in the methods that have both. The methods disagree on it if two put it in opposite orders, each by more than any stated margin, and it's otherwise too close to tell if one is within that margin. Signs are counted likewise. A percentage is null where the mean size is within the margin. Agreement between methods doesn't show that they're right.", "quantities": [{"quantity": "the reaction's enthalpy at 298 K, in kJ/mol", "methods_and_checks": ["Single points, in Gaussian bases, on PBE0-D3(BJ) structures, with shared vibrational and spin–orbit terms. CCSD(T) is in a triple-zeta basis, with MP2's correction to quadruple zeta. A member may never have been made. The check that follows covers only the members that are marked as within it. On 16 measured enthalpies of reductive elimination (of H2, CH4, SiH4 or a halogen, mostly from groups 13 and 14), ωB97M-V is off by a mean of 11 kJ/mol (3.7%), and passes the marks that were set beforehand."], "members": [{"member": "InH2(OEt) (Z = H)", "ωB97M-V": 51.2, "PBE0-D3(BJ)": 64.8, "r²SCAN-D4": 59.0, "ωB97M(2)": 53.0, "CCSD(T)": 47.6}, {"member": "InCl2(OEt) (Z = Cl)", "ωB97M-V": 53.4, "PBE0-D3(BJ)": 66.9, "r²SCAN-D4": 61.5, "ωB97M(2)": 55.4, "CCSD(T)": 50.2}, {"member": "In(OEt)3 (Z = OEt, ethoxo)", "ωB97M-V": 52.8, "PBE0-D3(BJ)": 65.9, "r²SCAN-D4": 60.8, "ωB97M(2)": 54.5, "CCSD(T)": 49.1}], "agreement": {"margin": 4.0, "all methods": {"on_each_member's_sign": {"agree": 3, "disagree": 0}, "on_each_pair's_order": {"agree": 0, "disagree": 0, "too_close_to_tell": 3}}, "PBE0-D3(BJ) against ωB97M-V": {"on_each_member's_sign": {"agree": 3, "disagree": 0}, "on_each_pair's_order": {"agree": 0, "disagree": 0, "too_close_to_tell": 3}, "mean_difference": 13.4, "mean_absolute_difference_as_percent_of_the_mean_size": 25.5, "mean_absolute_difference_in_changes_between_members_as_percent_of_their_mean_size": null}, "r²SCAN-D4 against ωB97M-V": {"on_each_member's_sign": {"agree": 3, "disagree": 0}, "on_each_pair's_order": {"agree": 0, "disagree": 0, "too_close_to_tell": 3}, "mean_difference": 7.97, "mean_absolute_difference_as_percent_of_the_mean_size": 15.2, "mean_absolute_difference_in_changes_between_members_as_percent_of_their_mean_size": null}, "ωB97M(2) against ωB97M-V": {"on_each_member's_sign": {"agree": 3, "disagree": 0}, "on_each_pair's_order": {"agree": 0, "disagree": 0, "too_close_to_tell": 3}, "mean_difference": 1.83, "mean_absolute_difference_as_percent_of_the_mean_size": 3.5, "mean_absolute_difference_in_changes_between_members_as_percent_of_their_mean_size": null}, "CCSD(T) against ωB97M-V": {"on_each_member's_sign": {"agree": 3, "disagree": 0}, "on_each_pair's_order": {"agree": 0, "disagree": 0, "too_close_to_tell": 3}, "mean_difference": -3.5, "mean_absolute_difference_as_percent_of_the_mean_size": 6.7, "mean_absolute_difference_in_changes_between_members_as_percent_of_their_mean_size": null}}}, {"quantity": "the saddle point's enthalpy over the separate reactants at 298 K, in kJ/mol", "methods_and_checks": ["Single points, in Gaussian bases, on PBE0-D3(BJ) structures, with shared vibrational and spin–orbit terms. CCSD(T) is in a triple-zeta basis, with MP2's correction to quadruple zeta. A member may never have been made. The check that follows covers only the members that are marked as within it. A check on 9 measured activation energies (of β-hydride elimination from alkyls of B, Al and Ga, and of the decay of SiH4, Si2H6 and GeH4) missed its marks, as only 5 gave a saddle in PBE0. With ωB97M-V added for such saddles, 9 of the same cases give one, and ωB97M-V is off by a mean of 10 kJ/mol (6.3%), and most on Si2H6, whose saddle lies under its products. Its changes between like molecules are 83% off, and too few are clear for a verdict."], "members": [{"member": "InH2(OEt) (Z = H)", "ωB97M-V": 251.2, "PBE0-D3(BJ)": 243.8, "r²SCAN-D4": 235.9, "ωB97M(2)": 253.6, "CCSD(T)": 253.8}, {"member": "InCl2(OEt) (Z = Cl)", "ωB97M-V": 252.8, "PBE0-D3(BJ)": 236.5, "r²SCAN-D4": 222.0, "ωB97M(2)": 252.2, "CCSD(T)": 250.7}, {"member": "In(OEt)3 (Z = OEt, ethoxo)", "ωB97M-V": 253.9, "PBE0-D3(BJ)": 239.5, "r²SCAN-D4": 227.0, "ωB97M(2)": 253.4, "CCSD(T)": 252.7}], "agreement": {"margin": 4.0, "all methods": {"on_each_member's_sign": {"agree": 3, "disagree": 0}, "on_each_pair's_order": {"agree": 0, "disagree": 0, "too_close_to_tell": 3}}, "PBE0-D3(BJ) against ωB97M-V": {"on_each_member's_sign": {"agree": 3, "disagree": 0}, "on_each_pair's_order": {"agree": 0, "disagree": 0, "too_close_to_tell": 3}, "mean_difference": -12.7, "mean_absolute_difference_as_percent_of_the_mean_size": 5.0, "mean_absolute_difference_in_changes_between_members_as_percent_of_their_mean_size": null}, "r²SCAN-D4 against ωB97M-V": {"on_each_member's_sign": {"agree": 3, "disagree": 0}, "on_each_pair's_order": {"agree": 0, "disagree": 0, "too_close_to_tell": 3}, "mean_difference": -24.3, "mean_absolute_difference_as_percent_of_the_mean_size": 9.6, "mean_absolute_difference_in_changes_between_members_as_percent_of_their_mean_size": null}, "ωB97M(2) against ωB97M-V": {"on_each_member's_sign": {"agree": 3, "disagree": 0}, "on_each_pair's_order": {"agree": 0, "disagree": 0, "too_close_to_tell": 3}, "mean_difference": 0.433, "mean_absolute_difference_as_percent_of_the_mean_size": 0.5, "mean_absolute_difference_in_changes_between_members_as_percent_of_their_mean_size": null}, "CCSD(T) against ωB97M-V": {"on_each_member's_sign": {"agree": 3, "disagree": 0}, "on_each_pair's_order": {"agree": 0, "disagree": 0, "too_close_to_tell": 3}, "mean_difference": -0.233, "mean_absolute_difference_as_percent_of_the_mean_size": 0.8, "mean_absolute_difference_in_changes_between_members_as_percent_of_their_mean_size": null}}}]}